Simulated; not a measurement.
{"property": "energy of a planar fault", "host": "InP", "host_structure": "zinc-blende", "fault": "antiphase boundary on (1 1 0)", "condition": "+3% of normal strain", "series": ["The antiphase boundary on (1 1 0) in zinc-blende InP, by normal strain"], "definition": "The energy is the excess over the perfect crystal, for each unit of the fault's area. The two elements change places across the boundary, so that as built like atoms bond, as many of each. As it relaxed, its two sides moved 0.7 Å sideways from the ideal structure's. The strain lies along the normal, with the plane's lattice held, and the crystal free to shear. Every functional's energy is at r²SCAN's constant normal stress, and counts the work done against that, which is most of the strain's effect, so their agreement on it says little.", "method": "r²SCAN, with plane waves and PAW, in a periodic cell of 56 atoms with no vacuum, and two boundaries in its 60 Å. Its structure was searched for in the unstrained neutral crystal. The learned potential PET-MAD relaxed 4 shaken starts, and 4 in cells doubled in the plane. r²SCAN relaxed the ideal structure, the potential's lowest and a shake of the best, with the atoms and the cell's third vector free. No atom was added or removed. The best was then shaken and relaxed again with the normal strain, so a quite different form that this favours would be missed. The plane waves faded out smoothly about a cutoff of 360 eV, with Gaussian smearing of 0.01 eV, and energies are taken to zero width. It was relaxed on 7×5×1 k-points, and its energy is on 11×8×1. The DFT code's search for lower electronic states ran on each final structure, and included magnetic ones. HSE06, PBEsol and LDA repeated it as single points on r²SCAN's structures, at 300, 300 and 300 eV. The structures were scaled by 0.995 for PBEsol and 0.987 for LDA, which brings the pure host to that functional's own volume. HSE06 took the coarser mesh, and its energies add r²SCAN's change from that to the finer one. TASK gave band edges alone. There is no spin–orbit coupling, and no vibration or temperature. Neighbours are listed out to 3.12 Å, or to 1.22 times the nearest one's distance if that is more.", "known_errors": "Boundaries of this sort haven't been checked against measurements. Cells half as long again moved 14 faults' energies by 1.2 mJ/m² (0.5%) on average, and at most by 9 (2.5%). A search with about three times the starts changed none of 19 boundaries drawn at random. The effect of strain or of carriers hasn't been checked against measurements.", "fault_energy_mJ_per_m2": {"r2SCAN": 469, "HSE06": 466, "PBEsol": 384, "LDA": 380}, "agreement": "The methods agree on the sign. They span 89, or 21% of their mean size.", "band_edges": {"about": "These are one-electron levels of the repeated cell, with no exciton. Each shift is from the perfect crystal's edge, aligned by the atoms' potentials midway between faults, and a narrowing over the gap means that the bands overlap. r²SCAN looked for the edges at the crystal's valleys and along lines of the plane's zone, and the other functionals took its best k-points, which are in the cell's first two reciprocal vectors. A share is a level's within 4 Å of a fault's middle, where 29% of the atoms lie. A level that the fault binds weakly or repels depends on the faults' spacing. A shift away from the gap comes from the repetition, and a lone fault has none. Against 12 measured falls of an exciton's energy at stacking faults, HSE06's narrowing had a median error of 23% (0.03 eV). It was within 15% for six of seven faults in 4H-SiC and 78% too large for the (4,1) fault, and 31 to 52% too small in GaN, ZnO and GaAs. Other boundaries' levels weren't checked. Cells half as long again moved five narrowings by 0.02 eV (14%) on average, and more than doubled 3C-SiC's, which is polar.", "HSE06": {"perfect_gap_eV": 1.09, "narrowing_eV": 0.354, "last_filled_level": {"shift_eV": 0.33, "share_near_a_fault": 0.64, "k_in_the_plane": [0.0, 0.0]}, "first_empty_level": {"shift_eV": -0.025, "share_near_a_fault": 0.28, "k_in_the_plane": [0.0, 0.0]}}, "r2SCAN": {"perfect_gap_eV": 0.778, "narrowing_eV": 0.325, "last_filled_level": {"shift_eV": 0.291, "share_near_a_fault": 0.61, "k_in_the_plane": [0.0, 0.0]}, "first_empty_level": {"shift_eV": -0.034, "share_near_a_fault": 0.28, "k_in_the_plane": [0.0, 0.0]}}, "TASK": {"perfect_gap_eV": 1.532, "narrowing_eV": 0.474, "last_filled_level": {"shift_eV": 0.407, "share_near_a_fault": 0.68, "k_in_the_plane": [0.0, 0.0]}, "first_empty_level": {"shift_eV": -0.067, "share_near_a_fault": 0.31, "k_in_the_plane": [0.0, 0.0]}}, "agreement_on_the_narrowing": "The methods agree on the sign. They span 0.149, or 39% of their mean size."}, "at_the_fault_r2SCAN": {"energy_for_each_cell_of_the_plane_meV": 722.3, "area_of_that_cell_ang2": 24.67, "on_the_coarser_mesh_mJ_per_m2": 469, "expansion_along_the_normal_ang": 0.02, "nearest_inequivalent_atoms": [{"element": "In", "height_ang": -5.42, "neighbours_ang": "3 P at 2.575, 1 P at 2.584", "bader_charge_e": 0.97}, {"element": "P", "height_ang": -5.35, "neighbours_ang": "2 In at 2.574, 1 In at 2.606, 1 In at 2.614", "bader_charge_e": -0.97}, {"element": "P", "height_ang": -3.28, "neighbours_ang": "2 In at 2.570, 1 In at 2.578, 1 In at 2.584", "bader_charge_e": -0.98}, {"element": "In", "height_ang": -3.19, "neighbours_ang": "2 P at 2.570, 1 P at 2.614, 1 P at 2.672", "bader_charge_e": 0.96}, {"element": "In", "height_ang": -1.05, "neighbours_ang": "1 P at 2.584, 2 P at 2.607, 1 In at 2.780", "bader_charge_e": 0.68}, {"element": "P", "height_ang": -1.01, "neighbours_ang": "1 P at 2.241, 2 In at 2.607, 1 In at 2.672", "bader_charge_e": -0.66}]}, "perfect_crystal_r2SCAN": {"space_group": "F-43m (216)", "unstrained_cell_to_which_the_indices_refer": {"a_ang": 5.907, "b_ang": 5.907, "c_ang": 5.907, "alpha": 90.0, "beta": 90.0, "gamma": 90.0}, "bulk_modulus_at_fixed_shape_and_sites_GPa": 68, "unstrained_gap_eV": 1.03, "stress_xx_yy_zz_GPa_tension_positive": [0.8, 1.5, 3.4], "atoms": [{"element": "In", "neighbours_ang": "2 P at 2.573, 2 P at 2.594", "bader_charge_e": 0.97}, {"element": "P", "neighbours_ang": "2 In at 2.573, 2 In at 2.594", "bader_charge_e": -0.97}]}, "structure_r2SCAN": {"space_group": "Pnnm (58)", "cell_ang": [[4.177, 0.0, 0.0], [0.0, 5.907, 0.0], [0.0, 0.0, 60.27]], "atoms_ang": ["In 2.088 3.282 1.055", "P 0.000 4.785 1.066", "In 0.000 0.328 3.220", "P 2.088 1.831 3.205", "In 2.088 3.282 5.351", "P 0.000 4.786 5.375", "In 0.000 0.326 7.537", "P 2.088 1.829 7.496", "In 2.088 3.281 9.633", "P 0.000 4.785 9.703", "In 0.000 0.345 11.866", "P 2.088 1.839 11.770", "In 2.088 3.135 14.006", "P 0.000 4.695 14.039", "P 0.000 -0.256 16.066", "In 2.088 1.305 16.099", "P 2.088 2.601 18.335", "In 0.000 4.095 18.239", "P 0.000 -0.345 20.403", "In 2.088 1.158 20.472", "P 2.088 2.611 22.610", "In 0.000 4.113 22.568", "P 0.000 -0.346 24.730", "In 2.088 1.158 24.754", "P 2.088 2.609 26.900", "In 0.000 4.112 26.885", "P 0.000 -0.346 29.039", "In 2.088 1.158 29.050", "P 2.088 2.608 31.201", "In 0.000 4.111 31.190", "P 0.000 -0.345 33.340", "In 2.088 1.158 33.355", "P 2.088 2.607 35.510", "In 0.000 4.111 35.486", "P 0.000 -0.343 37.630", "In 2.088 1.160 37.672", "P 2.088 2.608 39.837", "In 0.000 4.112 39.768", "P 0.000 -0.353 41.905", "In 2.088 1.141 42.001", "P 2.088 2.697 44.174", "In 0.000 4.258 44.141", "In 0.000 0.181 46.234", "P 2.088 1.742 46.201", "In 2.088 3.298 48.374", "P 0.000 4.792 48.470", "In 0.000 0.328 50.607", "P 2.088 1.831 50.538", "In 2.088 3.280 52.703", "P 0.000 4.782 52.745", "In 0.000 0.328 54.889", "P 2.088 1.832 54.865", "In 2.088 3.281 57.020", "P 0.000 4.784 57.035", "In 0.000 0.328 59.185", "P 2.088 1.832 59.174"]}, "run_times": ["r²SCAN relaxation of the perfect crystal, in the DFT code (2 atoms): 7 s on 8 vCPUs (AMD EPYC).", "a search of a boundary's structures on the learned potential PET-MAD (56 atoms): 46 s on 16 vCPUs (AMD EPYC).", "r²SCAN relaxation of a fault, with single points of it and of the perfect crystal, in the DFT code (56 atoms): 453 s on 16 vCPUs (AMD EPYC).", "r²SCAN relaxation of a fault under its strain or carriers, with single points of it and of the perfect crystal, in the DFT code (56 atoms): 681 s on 16 vCPUs (Intel Xeon).", "HSE06 single points on r²SCAN's structures, in the DFT code (56 atoms): 1,089 s on 16 vCPUs (Intel Xeon).", "PBEsol search for the perfect crystal's volume, in the DFT code (2 atoms): 4 s on 8 vCPUs (AMD EPYC).", "PBEsol single points on r²SCAN's structures, in the DFT code (56 atoms): 143 s on 16 vCPUs (Intel Xeon).", "LDA search for the perfect crystal's volume, in the DFT code (2 atoms): 4 s on 8 vCPUs (AMD EPYC).", "LDA single points on r²SCAN's structures, in the DFT code (56 atoms): 215 s on 16 vCPUs (Intel Xeon).", "TASK single points on r²SCAN's structures, in the DFT code (56 atoms): 296 s on 16 vCPUs (AMD EPYC)."]}